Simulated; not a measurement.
{"formula": "Cu2HgSiSe2S2", "space_group": "Fmm2", "property": "point defect", "of": {"defect": "V on Cu's site"}, "method": {"name": "r²SCAN supercell at one k-point, searched from several starting structures in PBEsol, corrected for its size, and set against HSE06's band edges", "program": "VASP 6.6.1, with our DFT code for the band edges and the permittivity, and pydefect 0.10.1 for the correction", "known_error": "Twenty-nine levels of Ti to Cu, nearly all in tetrahedral semiconductors, were 0.2 eV from measured ones on average, but both in gaps of over 3.5 eV were 0.8 too high; formation energies were 0.5 eV off for Schottky and Frenkel pairs, nearly all in halides, and a like calculation of neutral oxygen vacancies was 0.8 eV off."}, "notes": ["Charges from +4 to −4 were calculated, in a supercell of 48 atoms whose images lie 10.3 Å apart. There, at one mean-value k-point, away from Γ, VASP relaxed 54 defect structures with PBEsol, and then, with r²SCAN, the best at each charge that the defect held. A relaxation stops, often at its first step in the second functional, once it is predicted to gain under 4 meV more in the first or 8 meV in the second, and that gain is counted. One that runs out of steps may have up to 50 meV left. The size correction (after Kumagai and Oba) uses a static permittivity of 10.9 to 17.2 by axis, from our DFT code's perturbation theory with r²SCAN. That functional gives this crystal a direct gap of only 0.53 eV, so the permittivity is a rough one, from a coarse k-mesh that avoids the points of high symmetry.", "The remaining notes are on the crystal's structure and ground state.", "r²SCAN puts Cu's and Ag's filled d levels too high, so such a compound's gap is typically 0.6 to 1.1 eV too narrow, and can close."], "caution": "Some of these results are doubtful; see the notes after them.", "structure": {"cell": {"a": 7.92, "b": 7.962, "c": 10.574}, "sites": [["Cu", "8b", 0.25, 0.25, 0], ["Hg", "4a", 0, 0, 0.2376], ["Si", "4a", 0, 0, 0.7272], ["Se", "8c", 0, 0.2195, 0.8681], ["S", "8d", 0.2167, 0, 0.6043]], "relaxed_in": "r²SCAN", "starting_structure": "a calculated one from the Open Quantum Materials Database"}, "values": {"host_band_gap_eV": 1.32, "stable_charges": [2, 1, 0], "further_charges_may_be_stable": true, "transition_levels": [{"charges": "+2/+1", "above_valence_band_eV": 0.61, "below_conduction_band_eV": 0.71}, {"charges": "+1/0", "above_valence_band_eV": null, "below_conduction_band_eV": null}], "formation_energy_with_fermi_level_at_valence_band_top_eV": {"+2": 0.48, "+1": 1.09, "0": null}, "formation_energy_with_fermi_level_in_mid_gap_eV": 1.75, "growth_for_these_energies": {"favours_the_defect": "most", "chemical_potentials_from_elements_at_0_K_eV": {"V": -2.24, "Cu": -0.09}, "in_equilibrium_with": ["the phases into which the crystal would decompose, in its place", "elemental Hg", "solid HgSe from the Materials Project", "solid Hg₂SiSe₄ (structure by analogy)", "solid Cu₂HgSiSe₄ from the Materials Project", "solid Cu₃VSe₄ from the Materials Project"]}, "unpaired_electrons": {"+2": 2, "+1": 3}, "capture_of_a_carrier": {"charge_before": 2, "captures": "electron", "zero_phonon_line_eV": 0.71, "relaxation_energy_eV": 0.24, "mean_phonon_energy_meV": 30, "huang_rhys_factor": null, "classical_barrier_to_nonradiative_capture_eV": 0.23, "emission_peak_if_radiative_eV": 0.47, "emission_width_at_300_K_eV": 0.28}}, "ground_state": {"method": "r²SCAN", "program": "our DFT code", "energy_above_hull_meV_per_atom": 23, "magnetic_order": "none"}, "notes_on_the_results": {"notes": ["Aligned by the mean electrostatic potential, HSE06's valence-band top lies 0.66 eV below r²SCAN's, and its conduction-band bottom 0.12 eV above r²SCAN's, whose gap is 0.54 eV with the supercell's settings. These values leave out spin–orbit coupling, which hardly changes the ground state's gap. Unless it is said below, a deep level stays put while those edges move, so its depth changes by that edge's shift.", "The level (+1/0) isn't given: a further electron may well be held like the one before it, but this method can't show how deeply. It isn't known whether the defect can turn negative.", "At a charge of +2, with two unpaired electrons and 85% of the atoms' spin on one V, it has 2 S at 2.36 Å and 2 Se at 2.48 Å, where Cu had 2 S at 2.29 Å and 2 Se at 2.43 Å. At a charge of +1, with three unpaired electrons and 91% of the atoms' spin on one V, it has 2 S at 2.41 Å and 2 Se at 2.55 Å, where Cu had 2 S at 2.29 Å and 2 Se at 2.43 Å.", "These energies put the crystal 23 meV per atom above its competing phases of other formulas, which is within the functional's error, so it is taken as level with them, which narrows the chemical potentials' range or fixes them.", "At a charge of +2 the defect can capture an electron from the conduction-band bottom, which frees 0.71 eV. The atoms then move, by 4.6 amu^½ Å in mass-weighted distance, and give 0.24 eV to phonons, so the emission peaks at 0.47 eV. Of that relaxation, 0.05 eV is the correction for the cell's size, mostly for the ions' polarisation beyond it. The motion and its forces are only those within the cell. By the forces that set off that motion, the phonons' mean energy is 30 meV, and so the Huang–Rhys factor is 8.1. That makes the band 0.20 eV wide at half its height in the cold, and 0.28 eV at 300 K. The two states' parabolas cross 0.23 eV up, which is the classical barrier to capture without light. Any error in HSE06's gap passes into these energies. Stiff modes rule the phonons' mean energy, and far softer ones the atoms' motion, so that Huang–Rhys factor can't be trusted. This isn't the light of a transition within V's own d or f shells, which wasn't calculated. In our tests in GaN, this method's emission peaks were 0.15 to 0.9 eV too low.", "At a charge of −4 at least one starting structure didn't settle, or rearranged the whole cell, and is left out. Where V has a partly filled d or f shell, its levels are less sure, since r²SCAN misplaces such a shell.", "These further numbers aren't settled. By r²SCAN's own states, at +4, +3, +2, +1, 0, −1, −2, −3 and −4, (+1/0) lies 0.12 eV inside the conduction band.", "These numbers aren't settled, and are only for information. With the Fermi level at the valence-band top, the formation energy came out at 2.66 eV at a charge of +4 and 2.39 eV or less at 0. A bound isn't a run's energy, but that of the next charge with a weakly bound carrier added.", "With the Fermi level at the valence-band top, the formation energy is 3.80 eV at a charge of −1, 5.73 eV at −2, 7.63 eV at −3 and 10.58 eV at −4. By these runs those charges are never stable, and in a larger cell the defect may not keep them.", "The level (+2/+1) lies inside r²SCAN's own valence band, and would leave the gap if it moved with that edge to HSE06's. Only the nearest neighbours are listed, so longer bonds may be left out."]}, "run_times": {"this_property": ["Our DFT code, r²SCAN single point (8 atoms, 4×4×4 k-mesh): 5 s on 4 vCPUs (AMD EPYC).", "Our DFT code, HSE06 single point with band energies (8 atoms, 5×5×5 k-mesh, bands at 2 k-points): 83 s on 16 vCPUs (AMD EPYC).", "Our DFT code, r²SCAN single point with band energies (8 atoms, 5×5×5 k-mesh, bands at 4 k-points): 11 s on 4 vCPUs (AMD EPYC).", "Our DFT code, r²SCAN DFPT permittivity and Born charges with their ground state (8 atoms, 4×4×4 k-mesh): 7.1 min on 4 vCPUs (AMD EPYC).", "Our DFT code, r²SCAN DFPT Γ-point phonons with their ground state (8 atoms, 4×4×4 k-mesh): 27 s on 16 vCPUs (AMD EPYC).", "pydefect, finite-size charge corrections, 61 runs: 2 to 5 s each on 4 vCPUs (AMD EPYC), summing to 2.1 min.", "Its runs, timed or not, include those on the perfect crystal, and any on an element, but not those behind its hull of competing phases."]}}